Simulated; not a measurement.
{"formula": "LaAu", "space_group": "Pnma", "property": "cell", "units": {"volume": "Å³ per atom", "a": "Å", "b": "Å", "c": "Å"}, "notes": ["A calculated cell leaves out zero-point and thermal expansion, unless its method names them.", "The starting structure is a calculated one from the Materials Project, with 8 atoms in the primitive cell.", "A method without structure_from relaxed the crystal itself. Its time sums all of its runs on this crystal, with any search of magnetic orders. A method with structure_from starts from that ground state, whose runs its time leaves out, and so does one with relaxed_again_from, which then relaxes the crystal by its own method. Runs on elements and free atoms, which many crystals share, are mostly left out too. Machines differ, so like runs' times can differ severalfold. K-points are counted before symmetry."], "calculated": {"learned potentials": [{"method": "MACE-MPA-0 (a learned potential that was trained on PBE), at its own relaxed structure and not DFT's", "program": "UPET 0.3.1; MACE 0.3.16; ASE 3.30", "calculation": "a look by learned potentials", "values": {"volume": 27.88}, "vCPU_hours": 0.38, "longest_run": "The learned potentials MACE-MPA-0, PET-MAD, PET-OMat and PET-OMATPES, relaxation in each (4 atoms): 41 s on 4 vCPUs (AMD EPYC)", "time_is_shared_with": ["PET-MAD", "PET-OMATPES", "PET-OMat"]}, {"method": "PET-MAD (a learned potential that was trained on r²SCAN), at its own relaxed structure and not DFT's", "program": "UPET 0.3.1; MACE 0.3.16; ASE 3.30", "calculation": "a look by learned potentials", "values": {"volume": 27.49}, "vCPU_hours": 0.38, "longest_run": "The learned potentials MACE-MPA-0, PET-MAD, PET-OMat and PET-OMATPES, relaxation in each (4 atoms): 41 s on 4 vCPUs (AMD EPYC)", "time_is_shared_with": ["PET-OMATPES", "PET-OMat", "MACE-MPA-0"]}, {"method": "PET-OMat (a learned potential that was trained on PBE), at its own relaxed structure and not DFT's", "program": "UPET 0.3.1; MACE 0.3.16; ASE 3.30", "calculation": "a look by learned potentials", "values": {"volume": 27.85}, "vCPU_hours": 0.38, "longest_run": "The learned potentials MACE-MPA-0, PET-MAD, PET-OMat and PET-OMATPES, relaxation in each (4 atoms): 41 s on 4 vCPUs (AMD EPYC)", "time_is_shared_with": ["PET-MAD", "PET-OMATPES", "MACE-MPA-0"]}, {"method": "PET-OMATPES (a learned potential that was trained on r²SCAN), at its own relaxed structure and not DFT's", "program": "UPET 0.3.1; MACE 0.3.16; ASE 3.30", "calculation": "a look by learned potentials", "values": {"volume": 27.6}, "vCPU_hours": 0.38, "longest_run": "The learned potentials MACE-MPA-0, PET-MAD, PET-OMat and PET-OMATPES, relaxation in each (4 atoms): 41 s on 4 vCPUs (AMD EPYC)", "time_is_shared_with": ["PET-MAD", "PET-OMat", "MACE-MPA-0"]}], "the local density approximation": [{"method": "LDA", "program": "our DFT code", "values": {"volume": 25.75, "a": 7.437, "b": 4.74, "c": 5.843}, "vCPU_hours": 0.47, "longest_run": "Our DFT code, LDA single point (8 atoms, 160 k-points, spin-polarised, light settings): 40 s on 4 vCPUs (Intel Xeon)"}], "GGAs": [{"method": "AM05", "program": "VASP 6.6.1", "values": {"volume": 26.56, "a": 7.52, "b": 4.814, "c": 5.87}}, {"method": "BLYP", "program": "our DFT code", "values": {"volume": 29.74, "a": 7.806, "b": 4.98, "c": 6.119}, "vCPU_hours": 0.55, "longest_run": "Our DFT code, BLYP single point (16 atoms, 105 k-points, spin-polarised, light settings): 46 s on 16 vCPUs (Intel Xeon)"}, {"method": "PBE", "program": "VASP 6.6.1", "values": {"volume": 27.91, "a": 7.64, "b": 4.907, "c": 5.957}}, {"method": "PBE", "program": "our DFT code", "values": {"volume": 27.95, "a": 7.642, "b": 4.899, "c": 5.973}, "vCPU_hours": 0.43, "longest_run": "Our DFT code, PBE relaxation (8 atoms, 180 k-points, 6 steps): 47 s on 4 vCPUs (Intel Xeon)"}, {"method": "PBEsol", "program": "our DFT code", "values": {"volume": 26.49, "a": 7.512, "b": 4.798, "c": 5.881}, "vCPU_hours": 0.46, "longest_run": "Our DFT code, PBEsol single point (8 atoms, 160 k-points, spin-polarised, light settings): 48 s on 4 vCPUs (Intel Xeon)"}, {"method": "PBEsol", "program": "VASP 6.6.1", "values": {"volume": 26.45, "a": 7.518, "b": 4.803, "c": 5.861}}, {"method": "revPBE", "program": "our DFT code", "values": {"volume": 28.58, "a": 7.701, "b": 4.942, "c": 6.008}, "vCPU_hours": 0.51, "longest_run": "Our DFT code, revPBE relaxation (8 atoms, 180 k-points, 7 steps): 46 s on 4 vCPUs (Intel Xeon)"}, {"method": "RPBE", "program": "our DFT code", "values": {"volume": 28.84, "a": 7.724, "b": 4.959, "c": 6.023}, "vCPU_hours": 0.63, "longest_run": "Our DFT code, RPBE single point (16 atoms, 105 k-points, spin-polarised, light settings): 56 s on 16 vCPUs (Intel Xeon)"}], "GGAs with dispersion forces": [{"method": "BEEF-vdW", "program": "VASP 6.6.1", "values": {"volume": 28.64, "a": 7.627, "b": 4.986, "c": 6.025}}, {"method": "optB86b-vdW", "program": "VASP 6.6.1", "values": {"volume": 27.04, "a": 7.531, "b": 4.854, "c": 5.918}}, {"method": "optB88-vdW", "program": "VASP 6.6.1", "values": {"volume": 27.63, "a": 7.573, "b": 4.889, "c": 5.969}}, {"method": "PBE+D3", "program": "our DFT code", "values": {"volume": 26.77, "a": 7.473, "b": 4.833, "c": 5.928}, "vCPU_hours": 0.48, "longest_run": "Our DFT code, PBE+D3 relaxation (8 atoms, 180 k-points, 6 steps): 52 s on 4 vCPUs (Intel Xeon)"}, {"method": "rev-vdW-DF2", "program": "VASP 6.6.1", "values": {"volume": 27.16, "a": 7.543, "b": 4.859, "c": 5.928}}, {"method": "revPBE+D3", "program": "our DFT code", "values": {"volume": 26.38, "a": 7.386, "b": 4.817, "c": 5.933}, "vCPU_hours": 0.55, "longest_run": "Our DFT code, revPBE+D3 single point (8 atoms, 160 k-points, spin-polarised, light settings): 48 s on 4 vCPUs (Intel Xeon)"}, {"method": "rVV10", "program": "VASP 6.6.1", "values": {"volume": 28.53, "a": 7.646, "b": 4.952, "c": 6.028}}, {"method": "vdW-DF-cx", "program": "VASP 6.6.1", "values": {"volume": 26.55, "a": 7.469, "b": 4.821, "c": 5.899}}, {"method": "vdW-DF2", "program": "VASP 6.6.1", "values": {"volume": 30.71, "a": 7.873, "b": 5.057, "c": 6.17}}, {"method": "vdW-DF3-opt2", "program": "VASP 6.6.1", "values": {"volume": 27.03, "a": 7.53, "b": 4.851, "c": 5.92}}], "meta-GGAs": [{"method": "LAK", "program": "VASP 6.6.1", "values": {"volume": 29.51, "a": 7.769, "b": 5.015, "c": 6.061}}, {"method": "MS2", "program": "VASP 6.6.1", "values": {"volume": 26.76, "a": 7.587, "b": 4.814, "c": 5.861}}, {"method": "revTPSS", "program": "VASP 6.6.1", "values": {"volume": 26.91, "a": 7.545, "b": 4.829, "c": 5.907}}, {"method": "r²SCAN", "program": "our DFT code", "values": {"volume": 27.61, "a": 7.647, "b": 4.874, "c": 5.928}, "vCPU_hours": 0.61, "longest_run": "Our DFT code, r²SCAN single point (8 atoms, 144 k-points, spin-polarised, light settings): 41 s on 4 vCPUs (AMD EPYC)"}, {"method": "r²SCAN", "program": "VASP 6.6.1", "values": {"volume": 27.56, "a": 7.645, "b": 4.877, "c": 5.914}}, {"method": "r²SCAN", "program": "ABINIT 10.8.3", "values": {"volume": 27.66, "a": 7.653, "b": 4.88, "c": 5.924}}, {"method": "r²SCAN+D3", "program": "our DFT code", "values": {"volume": 27.08, "a": 7.575, "b": 4.84, "c": 5.908}, "vCPU_hours": 1.0, "longest_run": "Our DFT code, r²SCAN+D3 single point (16 atoms, 105 k-points, spin-polarised, light settings): 82 s on 16 vCPUs (Intel Xeon)"}, {"method": "r²SCAN+D4", "program": "our DFT code", "values": {"volume": 27.3, "a": 7.606, "b": 4.855, "c": 5.915}, "vCPU_hours": 0.67, "longest_run": "Our DFT code, r²SCAN+D4 single point (8 atoms, 144 k-points, spin-polarised, light settings): 49 s on 4 vCPUs (Intel Xeon)"}, {"method": "r²SCAN+rVV10", "program": "our DFT code", "values": {"volume": 27.12, "a": 7.59, "b": 4.841, "c": 5.905}, "vCPU_hours": 0.65, "longest_run": "Our DFT code, r²SCAN+rVV10 single point (8 atoms, 144 k-points, spin-polarised, light settings): 40 s on 4 vCPUs (Intel Xeon)"}, {"method": "SCAN", "program": "VASP 6.6.1", "values": {"volume": 27.07, "a": 7.613, "b": 4.826, "c": 5.894}}], "hybrid functionals": [{"method": "B3LYP", "program": "our DFT code", "values": {"volume": 29.2, "a": 7.811, "b": 5.049, "c": 5.924}, "vCPU_hours": 5.6, "longest_run": "Our DFT code, B3LYP relaxation (8 atoms, 64 k-points, 8 steps): 19 min on 16 vCPUs (Intel Xeon)"}, {"method": "HSE06", "program": "our DFT code", "values": {"volume": 27.83, "a": 7.694, "b": 4.941, "c": 5.856}, "vCPU_hours": 2.8, "longest_run": "Our DFT code, HSE06 relaxation (8 atoms, 64 k-points, 8 steps): 8.0 min on 16 vCPUs (Intel Xeon)"}, {"method": "HSE06", "program": "VASP 6.6.1", "values": {"volume": 27.63, "a": 7.477, "b": 5.009, "c": 5.902}}, {"method": "HSE06+D3", "program": "our DFT code", "values": {"volume": 26.09, "a": 7.48, "b": 4.832, "c": 5.775}, "vCPU_hours": 2.0, "longest_run": "Our DFT code, HSE06+D3 relaxation (8 atoms, 64 k-points, 8 steps): 5.2 min on 16 vCPUs (AMD EPYC)"}, {"method": "HSEsol", "program": "our DFT code", "values": {"volume": 26.91, "a": 7.61, "b": 4.879, "c": 5.798}, "vCPU_hours": 2.0, "longest_run": "Our DFT code, HSEsol relaxation (8 atoms, 64 k-points, 8 steps): 5.3 min on 16 vCPUs (AMD EPYC)"}, {"method": "PBE0", "program": "our DFT code", "values": {"volume": 27.89, "a": 7.708, "b": 4.959, "c": 5.837}, "vCPU_hours": 2.0, "longest_run": "Our DFT code, PBE0 relaxation (8 atoms, 64 k-points, 6 steps): 5.3 min on 16 vCPUs (AMD EPYC)"}, {"method": "r²SCAN0", "program": "our DFT code", "values": {"volume": 27.76, "a": 7.717, "b": 4.956, "c": 5.808}, "vCPU_hours": 2.6, "longest_run": "Our DFT code, r²SCAN0 relaxation (8 atoms, 64 k-points, 9 steps): 7.7 min on 16 vCPUs (AMD EPYC)"}, {"method": "r²SCANh", "program": "our DFT code", "values": {"volume": 27.67, "a": 7.702, "b": 4.926, "c": 5.835}, "vCPU_hours": 1.9, "longest_run": "Our DFT code, r²SCANh relaxation (8 atoms, 64 k-points, 7 steps): 5.0 min on 16 vCPUs (AMD EPYC)"}]}, "without_a_value": [{"methods": ["r²SCAN-L in VASP"], "why": "Our set-up doesn't run it."}, {"methods": ["OFR2 in VASP"], "why": "Our set-up doesn't run it."}]}